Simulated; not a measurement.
{"formula": "C11H8N2", "space_group": "P-1", "property": "relaxed structure and formation energy", "method": {"name": "r²SCAN+rVV10", "program": "dft", "known_error": "On molecular and organic crystals with hydrogen in our tests, none with a Hubbard U, it put 14 formation energies 0.1 eV per atom below their measured enthalpies, and made volumes 5% too small, on average. Its competing phases and elements may have used any of our builds. Put on one zero, their energies agreed within 0.13 meV per atom in nine of ten, but about one magnetic run in fifty ended in another state."}, "notes": ["The hull is built from a list of measured and predicted phases of these elements, in the same method. Most of those were relaxed by a learned potential and then loosely by DFT, which in a few left the potential's cell as it was.", "The formation energy leaves out zero-point energy, which matters with so much hydrogen.", "The cohesive energy is relative to free atoms, and not to free molecules.", "An organic compound can lie far above the hull and still keep, since its bonds change only over high barriers.", "The groups are judged by their atoms' distances, and leave out bonds to metals.", "A label such as C1 counts that element's sites, in the structure's order.", "The formation energy is relative to graphite, H₂ molecules and N₂ molecules.", "Our list of phases has no other structure of this formula, so none was compared.", "In a crystal of molecules, the gap in r²SCAN+rVV10 was typically 35 to 45% narrower than by G₀W₀ in our tests."], "structure": {"cell": {"a": 6.893, "b": 7.163, "c": 9.184, "alpha": 104.69, "beta": 96.84, "gamma": 105.56}, "sites": [["C", "2i", 0.0073, 0.0762, 0.2778], ["C", "2i", 0.0141, 0.6082, 0.3319], ["C", "2i", 0.0666, 0.7434, 0.4853], ["C", "2i", 0.0754, 0.2118, 0.424], ["C", "2i", 0.1745, 0.4974, 0.7616], ["C", "2i", 0.1862, 0.6208, 0.9121], ["C", "2i", 0.2027, 0.0192, 0.7841], ["C", "2i", 0.2749, 0.1637, 0.9429], ["C", "2i", 0.2779, 0.8379, 0.5485], ["C", "2i", 0.3444, 0.9734, 0.6947], ["C", "2i", 0.3683, 0.496, 0.7246], ["H", "2i", 0.1181, 0.0412, 0.2097], ["H", "2i", 0.1439, 0.5869, 0.2811], ["H", "2i", 0.1496, 0.208, 0.9884], ["H", "2i", 0.2389, 0.2837, 0.4664], ["H", "2i", 0.3419, 0.0936, 1.0204], ["H", "2i", 0.3881, 0.8012, 0.4801], ["H", "2i", 0.3959, 0.2995, 0.9454], ["H", "2i", 0.5076, 0.0461, 0.7417], ["N", "2i", 0.2002, 0.721, 0.036], ["N", "2i", 0.4695, 0.501, 0.2983]], "relaxed_in": "r²SCAN+rVV10", "before_relaxation": {"source": "a measured one from the Crystallography Open Database", "space_group": "P-1", "cell": {"a": 7.004, "b": 7.527, "c": 9.54, "alpha": 106.76, "beta": 96.59, "gamma": 105.2}, "sites": [["C", "2i", 0.0089, 0.0816, 0.2879], ["C", "2i", 0.0112, 0.6055, 0.3291], ["C", "2i", 0.0643, 0.7402, 0.4817], ["C", "2i", 0.0753, 0.2128, 0.4318], ["C", "2i", 0.1697, 0.4962, 0.7617], ["C", "2i", 0.1819, 0.6205, 0.9113], ["C", "2i", 0.1949, 0.0064, 0.7755], ["C", "2i", 0.2647, 0.1472, 0.9336], ["C", "2i", 0.2694, 0.829, 0.5459], ["C", "2i", 0.3338, 0.9597, 0.6902], ["C", "2i", 0.3637, 0.4944, 0.7268], ["H", "2i", 0.1036, 0.0516, 0.2321], ["H", "2i", 0.121, 0.5867, 0.2874], ["H", "2i", 0.157, 0.1963, 0.9635], ["H", "2i", 0.2131, 0.2701, 0.4714], ["H", "2i", 0.3023, 0.0811, 0.9994], ["H", "2i", 0.3648, 0.7996, 0.4905], ["H", "2i", 0.3791, 0.2539, 0.9385], ["H", "2i", 0.4715, 0.017, 0.7305], ["N", "2i", 0.1955, 0.7184, 0.0307], ["N", "2i", 0.4795, 0.5032, 0.2947]]}}, "values": {"formation_energy_eV_per_atom": 0.1, "energy_above_hull_meV_per_atom": 270, "cohesive_energy_eV_per_atom": 5.28, "band_gap_eV": 2.53, "gap_is_direct": false, "least_direct_gap_eV": 2.61, "density_g_per_cm3": 1.35, "volume_Å3_per_atom": 9.86, "magnetic_order": "none", "covalent_groups_of_non_metals_per_formula_unit": {"C11H8N2": 1}, "dimensions_of_bonding": 0, "is_polar": false, "nearest_neighbours_Å": {"C–H": 1.08, "C–N": 1.16, "C–C": 1.37}, "neighbours": {"C1, C2, C4, C9 and C10": "1 H at 1.08 to 1.09 Å and 2 C at 1.37 to 1.43 Å (C–C–C 120 to 130°)", "C3 and C5": "3 C at 1.37 to 1.43 Å", "C6 and C11": "1 N at 1.16 Å and 1 C at 1.42 Å (N–C–C 177 to 178°)", "C7": "3 C (2 at 1.40 and 1 at 1.49 Å)", "C8": "3 H at 1.09 Å and 1 C at 1.49 Å", "H1, H2, H3, H4, H5, H6, H7 and H8": "1 C at 1.08 to 1.09 Å", "N1 and N2": "1 C at 1.16 Å"}, "lowest_mixture_of_other_formulas": [{"formula": "C", "share_of_atoms": 0.5}, {"formula": "NH3", "space_group": "P2_13", "share_of_atoms": 0.381, "formation_energy_eV_per_atom": -0.365, "structure_is_from": "the Materials Project"}, {"formula": "CH4", "space_group": "I-43m", "share_of_atoms": 0.119, "formation_energy_eV_per_atom": -0.258, "structure_is_from": "the Materials Project"}], "energy_above_that_mixture_meV_per_atom": 270}, "measured": ["Measured at an unlisted temperature: a = 7.004 Å, b = 7.527 Å, c = 9.540 Å, α = 106.76°, β = 96.59° and γ = 105.20° (Amiri et al., Acta Crystallographica E, 2014; COD 2240209). The relaxed volume is 9.0% smaller. In the measured cell, the relaxed fractional coordinates put every atom but H within 0.13 Å of its measured place, and every H within 0.32 Å. A measured place of H is often rough, above all where it was found with X-rays, which hardly see H and put it too near the atom that it is bonded to.", "Measured: volume 10.83 Å³/atom (296 K, diffraction)."], "notes_on_the_results": {"notes": ["DFT reaches this structure both by itself and after a learned potential has taken the relaxation's first steps. No distortion of lower symmetry was looked for, except any that an order of spins or orbitals brings, so the crystal may be unstable against one.", "Its volume ends 9% smaller than in the measured structure from which it began. The calculation leaves out thermal and zero-point expansion.", "The strongest bonds, judged by their lengths, form separate C₁₁H₈N₂ groups, and the shortest contact between those is H–N at 2.48 Å. Between atoms other than H it is C–N at 3.27 Å.", "No moments survive from a start with parallel spins.", "The band gap is indirect, from the zone-boundary point k = (0.5, −0.5, 0) to the zone-boundary point k = (0, 0.5, −0.5). The least direct gap lies at the zone-boundary point k = (0, 0.5, −0.5). Here k is in the reciprocal axes of the conventional cell."]}, "run_times": {"relaxation_and_ground_state": ["The learned potential PET-MAD, first guess at the structure, which DFT may not use (42 atoms): 18 s on 4 vCPUs (Intel Xeon).", "r²SCAN+rVV10 single point, 2 runs (42 atoms, 24 k-points, spin-polarised): 7 to 9 s each on 16 vCPUs (AMD EPYC).", "r²SCAN+rVV10 relaxation, 4 runs (42 atoms): from 11 s (30 k-points, 2 steps) to 23 s (24 k-points, 13 steps) on 16 vCPUs (AMD EPYC), summing to 68 s.", "r²SCAN+rVV10 single point with band energies, 3 runs (42 atoms, 30 k-points): from 8 s (bands at 15 k-points) to 15 s (bands at 91 k-points) on 16 vCPUs (AMD EPYC), summing to 33 s.", "Together these used 32 vCPU-minutes."]}}